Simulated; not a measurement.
{"formula": "AuIn2Te4", "space_group": "P3m1", "property": "Mössbauer parameters", "of": {"nucleus": "197Au"}, "method": {"name": "r²SCAN+rVV10", "program": "dft", "known_error": "Those of linear gold(I) were 11 to 38% too small, and those of square-planar gold(III) up to 1.9 mm/s off, most of all where the measured one is near zero."}, "notes": ["Spin–orbit coupling is left out, which can move the gradients at and beside Au, In and Te. In our tests it moved some heavy elements' by next to nothing, and Bi's in Bi₂Se₃ by over half."], "structure": {"cell": {"a": 4.306, "c": 14.315}, "sites": [["Au", "1a", 0, 0, 0], ["In", "1b", "1/3", "2/3", 0.3859], ["In", "1c", "2/3", "1/3", 0.7001], ["Te", "1a", 0, 0, 0.2918], ["Te", "1a", 0, 0, 0.8079], ["Te", "1b", "1/3", "2/3", 0.069], ["Te", "1b", "1/3", "2/3", 0.5787]], "relaxed_in": "r²SCAN+rVV10", "starting_structure": "a calculated one from the Alexandria database"}, "values": {"sites": {"Au": {"isomer_shift_mm_per_s": null, "quadrupole_splitting_mm_per_s": -0.06, "Vzz_1e21_V_per_m2": -0.6, "asymmetry": 0, "Vzz_axis": "along c (towards a neighbouring Te)"}}}, "ground_state": {"method": "r²SCAN+rVV10", "program": "dft", "energy_above_hull_meV_per_atom": 105, "magnetic_order": "none"}, "notes_on_the_results": {"notes": ["The parameters are for atoms at rest. Velocities are for the γ ray of 77.3 keV. The splitting has the sign of eQVzz, for the ground level's tabulated quadrupole moment Q of +547 mb (Stone, IAEA, INDC(NDS)-0833, 2021).", "At Au the isomer shift comes out as +1.25 mm/s.", "By Löwdin's projections in the DFT code, Au's d orbitals hold 9.65 electrons, and dxy + dx²−y² − (dxz + dyz)/2 − dz² is −0.06, with z along the axis of Vzz. These counts move charge from anions to cations, so they compare only between sites with like neighbours, and to about 0.03 electron. A positive imbalance makes Vzz more positive, but uneven p orbitals, which aren't counted, often outweigh it.", "The isomer shift is against a source in Pt, from the density at the nucleus by a straight line that is fitted to the measured shifts of 12 sites. It misses those by nearly a fifth of their range, so the shift isn't given as a value."]}, "run_times": {"this_property": ["r²SCAN+rVV10 single point with electric field gradients (7 atoms, 2,166 k-points): 1.7 min on 4 vCPUs (Intel Xeon).", "r²SCAN+rVV10 single point with electric field gradients on a coarser k-mesh as a check (7 atoms, 972 k-points): 54 s on 4 vCPUs (Intel Xeon).", "r²SCAN+rVV10 single point (7 atoms, 576 k-points): 53 s on 4 vCPUs (Intel Xeon).", "Together these used 14 vCPU-minutes."]}}